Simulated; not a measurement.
{"formula": "RuP4", "space_group": "P-1", "property": "infrared spectrum", "method": {"name": "r²SCAN, from the harmonic vibrations at Γ and the Born charges", "program": "dft", "known_error": "In our tests of r²SCAN on 200 measured infrared and Raman lines of 41 crystals, half of the frequencies were within 1.6% and nine in ten within 7%, soft ones worst, but no intensity was compared with a measurement."}, "notes": ["By symmetry, the optical modes are 21Ag, seen in Raman spectra alone; and 21Au, seen in infrared spectra alone.", "The lines are at their harmonic, transverse frequencies. Stability away from Γ wasn't calculated. Intensities are areas, averaged over directions and for a mole of the formula as it's written. A relative one has the largest as 100, and is null where symmetry forbids the line. Only the main shares of the kinetic energy are given. A line with no motion named may still stretch bonds.", "The remaining notes are on the crystal's structure and ground state.", "The gap in r²SCAN is typically 20 to 30% too narrow, by our tests."], "values": {"infrared_active_lines": 21, "strongest_line_cm-1": 288, "its_intensity_km_per_mol": 464, "total_intensity_km_per_mol": 1397, "highest_polar_longitudinal_frequency_cm-1": 519, "lines": [{"frequency_cm-1": 184, "symmetry": "Ag", "relative_intensity": null, "raman_active": true, "kinetic_energy": "Ru 75%, P 25%"}, {"frequency_cm-1": 184, "symmetry": "Au", "relative_intensity": 0, "raman_active": false, "kinetic_energy": "Ru 77%, P 23%"}, {"frequency_cm-1": 188, "symmetry": "Ag", "relative_intensity": null, "raman_active": true, "kinetic_energy": "Ru 58%, P 42%"}, {"frequency_cm-1": 190, "symmetry": "Au", "relative_intensity": 0, "raman_active": false, "kinetic_energy": "Ru 62%, P 38%"}, {"frequency_cm-1": 202, "symmetry": "Au", "relative_intensity": 2, "raman_active": false, "kinetic_energy": "Ru 64%, P 36%"}, {"frequency_cm-1": 214, "symmetry": "Au", "relative_intensity": 11, "raman_active": false, "kinetic_energy": "P 63%, Ru 37%"}, {"frequency_cm-1": 218, "symmetry": "Ag", "relative_intensity": null, "raman_active": true, "kinetic_energy": "Ru 60%, P 40%"}, {"frequency_cm-1": 232, "symmetry": "Au", "relative_intensity": 2, "raman_active": false, "kinetic_energy": "P 88%"}, {"frequency_cm-1": 236, "symmetry": "Ag", "relative_intensity": null, "raman_active": true, "kinetic_energy": "P 69%, Ru 31%"}, {"frequency_cm-1": 236, "symmetry": "Ag", "relative_intensity": null, "raman_active": true, "kinetic_energy": "P 83%, Ru 17%"}, {"frequency_cm-1": 243, "symmetry": "Au", "relative_intensity": 23, "raman_active": false, "kinetic_energy": "P 76%, Ru 24%"}, {"frequency_cm-1": 258, "symmetry": "Au", "relative_intensity": 2, "raman_active": false, "kinetic_energy": "P 87%"}, {"frequency_cm-1": 259, "symmetry": "Ag", "relative_intensity": null, "raman_active": true, "kinetic_energy": "P 83%, Ru 17%"}, {"frequency_cm-1": 265, "symmetry": "Au", "relative_intensity": 44, "raman_active": false, "kinetic_energy": "P 68%, Ru 32%"}, {"frequency_cm-1": 276, "symmetry": "Ag", "relative_intensity": null, "raman_active": true, "kinetic_energy": "P 92%"}, {"frequency_cm-1": 288, "symmetry": "Au", "relative_intensity": 100, "raman_active": false, "kinetic_energy": "P 52%, Ru 48%"}, {"frequency_cm-1": 291, "symmetry": "Au", "relative_intensity": 19, "raman_active": false, "kinetic_energy": "P 83%, Ru 17%"}, {"frequency_cm-1": 304, "symmetry": "Au", "relative_intensity": 13, "raman_active": false, "kinetic_energy": "P 80%, Ru 20%"}, {"frequency_cm-1": 308, "symmetry": "Ag", "relative_intensity": null, "raman_active": true, "kinetic_energy": "P 87%"}, {"frequency_cm-1": 320, "symmetry": "Au", "relative_intensity": 12, "raman_active": false, "kinetic_energy": "P 85%, Ru 15%"}, {"frequency_cm-1": 328, "symmetry": "Ag", "relative_intensity": null, "raman_active": true, "kinetic_energy": "P 90%"}, {"frequency_cm-1": 340, "symmetry": "Au", "relative_intensity": 31, "raman_active": false, "kinetic_energy": "P 82%, Ru 18%"}, {"frequency_cm-1": 340, "symmetry": "Ag", "relative_intensity": null, "raman_active": true, "kinetic_energy": "P 99%"}, {"frequency_cm-1": 352, "symmetry": "Au", "relative_intensity": 17, "raman_active": false, "kinetic_energy": "P 89%"}, {"frequency_cm-1": 366, "symmetry": "Ag", "relative_intensity": null, "raman_active": true, "kinetic_energy": "P 95%"}, {"frequency_cm-1": 378, "symmetry": "Au", "relative_intensity": 4, "raman_active": false, "kinetic_energy": "P 96%", "motion": "stretches P–P"}, {"frequency_cm-1": 386, "symmetry": "Ag", "relative_intensity": null, "raman_active": true, "kinetic_energy": "P 99%"}, {"frequency_cm-1": 394, "symmetry": "Ag", "relative_intensity": null, "raman_active": true, "kinetic_energy": "P 100%", "motion": "stretches P–P"}, {"frequency_cm-1": 409, "symmetry": "Ag", "relative_intensity": null, "raman_active": true, "kinetic_energy": "P 99%", "motion": "stretches P–P"}, {"frequency_cm-1": 415, "symmetry": "Au", "relative_intensity": 1, "raman_active": false, "kinetic_energy": "P 95%"}, {"frequency_cm-1": 432, "symmetry": "Au", "relative_intensity": 8, "raman_active": false, "kinetic_energy": "P 98%", "motion": "stretches P–P"}, {"frequency_cm-1": 454, "symmetry": "Au", "relative_intensity": 5, "raman_active": false, "kinetic_energy": "P 99%", "motion": "stretches P–P"}, {"frequency_cm-1": 456, "symmetry": "Ag", "relative_intensity": null, "raman_active": true, "kinetic_energy": "P 99%", "motion": "stretches P–P"}, {"frequency_cm-1": 458, "symmetry": "Au", "relative_intensity": 7, "raman_active": false, "kinetic_energy": "P 99%", "motion": "stretches P–P"}, {"frequency_cm-1": 469, "symmetry": "Ag", "relative_intensity": null, "raman_active": true, "kinetic_energy": "P 100%", "motion": "stretches P–P"}, {"frequency_cm-1": 477, "symmetry": "Ag", "relative_intensity": null, "raman_active": true, "kinetic_energy": "P 99%", "motion": "stretches P–P"}, {"frequency_cm-1": 481, "symmetry": "Ag", "relative_intensity": null, "raman_active": true, "kinetic_energy": "P 99%", "motion": "stretches P–P"}, {"frequency_cm-1": 489, "symmetry": "Ag", "relative_intensity": null, "raman_active": true, "kinetic_energy": "P 100%", "motion": "stretches P–P"}, {"frequency_cm-1": 501, "symmetry": "Au", "relative_intensity": 0, "raman_active": false, "kinetic_energy": "P 99%", "motion": "stretches P–P"}, {"frequency_cm-1": 518, "symmetry": "Ag", "relative_intensity": null, "raman_active": true, "kinetic_energy": "P 99%", "motion": "stretches P–P"}, {"frequency_cm-1": 519, "symmetry": "Au", "relative_intensity": 0, "raman_active": false, "kinetic_energy": "P 99%", "motion": "stretches P–P"}, {"frequency_cm-1": 529, "symmetry": "Ag", "relative_intensity": null, "raman_active": true, "kinetic_energy": "P 100%", "motion": "stretches P–P"}]}, "structure": {"cell": {"a": 4.732, "b": 7.17, "c": 7.548, "alpha": 111.1, "beta": 90.37, "gamma": 100.52}, "sites": [["Ru", "1a", 0, 0, 0], ["Ru", "2i", 0.0587, 0.6265, 0.3291], ["P", "2i", 0.1787, 0.1616, 0.7849], ["P", "2i", 0.2059, 0.7042, 0.8759], ["P", "2i", 0.273, 0.4272, 0.4508], ["P", "2i", 0.3409, 0.914, 0.5625], ["P", "2i", 0.3912, 0.1691, 0.2316], ["P", "2i", 0.4016, 0.6317, 0.0993]], "relaxed_in": "r²SCAN", "starting_structure": "a measured one from the Crystallography Open Database"}, "ground_state": {"method": "r²SCAN", "program": "dft", "energy_above_hull_meV_per_atom": 0, "magnetic_order": "none"}, "notes_on_the_results": {"notes": ["The Born charges, as means over directions and each element's atoms, are −5.00 for Ru and 1.25 for P."]}, "run_times": {"this_property": ["r²SCAN DFPT Γ-point phonons, permittivity and Born charges with their ground state (15 atoms, 72 k-points, 240-point k-mesh for the density and further k-points of its own for the field's response): 2.2 min on 16 vCPUs (AMD EPYC)."]}}